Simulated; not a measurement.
{"formula": "RbNa2BO3", "space_group": "Pmmn", "property": "point defect", "of": {"defect": "Rb on Na's site"}, "method": {"name": "HSE06 supercell at one k-point, with the atoms held where r²SCAN left them after a search in PBEsol, and corrected for its size", "program": "VASP 6.6.1, with our DFT code for the band gap and the permittivities, and pydefect 0.10.1 for the correction"}, "notes": ["Charges from +2 to −2 were calculated, in a supercell of 56 atoms whose images lie 10.0 Å apart. There, at one mean-value k-point, away from Γ, VASP relaxed 15 defect structures with PBEsol, and then, with r²SCAN, the best at each charge that the defect held. A relaxation stops, often at its first step in the second functional, once it is predicted to gain under 4 meV more in the first or 8 meV in the second, and that gain is counted. One that runs out of steps may have up to 50 meV left. The size correction (after Kumagai and Oba) uses a static permittivity of 6.0 to 7.1 by axis.", "An electron that might trap itself beside it wasn't sought.", "The remaining notes are on the crystal's structure and ground state.", "The gap in r²SCAN is typically 20 to 30% too narrow, by our tests."], "caution": "Some of these results are doubtful; see the notes after them.", "structure": {"origin_choice": 2, "cell": {"a": 5.668, "b": 6.084, "c": 5.526}, "sites": [["Rb", "2a", 0.25, 0.25, 0.1104], ["Na", "4e", 0.25, 0.5187, 0.6343], ["B", "2b", 0.25, 0.75, 0.2133], ["O", "2b", 0.25, 0.75, 0.9639], ["O", "4f", 0.5398, 0.25, 0.655]], "relaxed_in": "r²SCAN", "starting_structure": "a measured one from the Crystallography Open Database"}, "values": {"stable_charges": null, "transition_levels": null}, "ground_state": {"method": "r²SCAN", "program": "our DFT code", "energy_above_hull_meV_per_atom": 0, "magnetic_order": "none"}, "notes_on_the_results": {"notes": ["VASP then ran HSE06 on two of the defect's structures and on the perfect cell, with the atoms held. Those are the states that were stable in r²SCAN or might become so, and the hybrid hasn't tested any other charge. The valence-band top is the perfect cell's highest level, moved by r²SCAN's step from its k-point to the true top, and the gap of 4.9 eV is HSE06's by our DFT code.", "Its levels in HSE06 aren't settled, since the study in r²SCAN, with self-interaction taken out, traps a hole on it, and the hybrid binds it less than that study does, and by under 0.6 eV if at all, on a structure from that study.", "Counting from the valence-band top, the study from r²SCAN's energies, in the same gap, has (+1/0) at 0.71 eV. That study's energy at a charge of +1 isn't plain r²SCAN's, whose self-interaction tends to spread a carrier. The trapped hole's energy is taken from its orbital, as calculated in the same structure without that carrier. Not all of that study's levels are settled.", "These further numbers aren't settled. By HSE06's own states, at +1 and 0, (+1/0) lies 0.29 eV inside the valence band, and the charge is 0 throughout the gap."], "on_the_method": {"known_error": "This sort of defect wasn't checked systematically, but donors' levels deeper than 0.1 eV were 0.3 eV from measured ones on average, and anion vacancies' 0.5 eV."}}, "run_times": {"this_property": ["Our DFT code, r²SCAN single point (14 atoms, 54 k-points): 8 s on 4 vCPUs (AMD EPYC).", "Our DFT code, HSE06 single point (14 atoms, 36 k-points): 22 s on 16 vCPUs (AMD EPYC).", "Our DFT code, r²SCAN single point with band energies (14 atoms, 108 k-points, bands at 4 k-points): 9 s on 4 vCPUs (AMD EPYC).", "Our DFT code, r²SCAN DFPT Γ-point phonons, permittivity and Born charges with their ground state (14 atoms, 54 k-points, further k-points of its own for the field's response): 25 s on 16 vCPUs (AMD EPYC).", "pydefect, finite-size charge corrections, 22 runs: 2 to 3 s each on 4 vCPUs (AMD EPYC), summing to 60 s.", "Its runs, timed or not, include those on the perfect crystal, and the semilocal search for the defect's structures."]}}